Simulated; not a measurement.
{"formula": "Sc3IrZn8", "space_group": "R3m", "property": "orbital make-up of the electronic states", "method": {"name": "r²SCAN, with Löwdin's projections of the states", "program": "our DFT code", "known_error": "In our tests on 61 crystals, our DFT code and VASP agreed within 0.05 eV on a centre and 1 point on a share nine times in ten, but another choice of orbitals often changes a share by 10 to 60% of itself, and typically moves a centre by 0.1 eV, or by 0.3 for an early metal's d and 0.7 for a metal's p."}, "notes": ["Our DFT code projects the states on free atoms' orbitals, made orthogonal by Löwdin's method, and our own script averages over energy, so counts and shares are approximate.", "A shell's centre is the mean energy of the middle 80% of its filled states, over all its element's atoms, and its marks are the means around their 10% and 90% points. Its count includes its share of the bonds, so a formally empty shell has one too.", "In our tests against measurement (in arXiv:1505.05245 and arXiv:2007.11150), r²SCAN put the d states of Zn and Cd 1.6 to 3.2 eV too high.", "Energies are from the Fermi level, and states are counted down to −12 eV, or −17 for Sc 3d and Zn 3d. A shell may have gaps between its marks, so its centre is a mean and needn't be a level. Weight in a distant band can pull a mark far out, and the centre too.", "Densities of states are of both spins, and are converged to about 5%, except beside narrow peaks and in dips. Those at the Fermi level are averaged over about 0.1 eV, so beside a steep edge they take in its tail.", "The rest of the states lies in shells that aren't named, such as most elements' outer s, or in no orbital, as between the atoms. Most metals' empty p shells aren't projected on, so their neighbours' counts and shares take in part of that weight.", "The d shell of Sc is wide enough to take in part of the neighbours' states, so its weight in the filled states and at the Fermi level can be too high.", "These states are calculated without spin–orbit coupling, which would split Ir 5d."], "structure": {"cell": {"a": 5.055, "c": 25.114}, "sites": [["Sc", "3a", 0, 0, 0], ["Sc", "3a", 0, 0, 0.1256], ["Sc", "3a", 0, 0, 0.5139], ["Ir", "3a", 0, 0, 0.6238], ["Zn", "3a", 0, 0, 0.3156], ["Zn", "3a", 0, 0, 0.8169], ["Zn", "9b", 0.167, 0.833, 0.9011], ["Zn", "9b", 0.1682, 0.8318, 0.3975]], "relaxed_in": "r²SCAN", "starting_structure": "a calculated one from the Alexandria database"}, "values": {"filled_shells": {"Sc 3d": {"electrons_per_atom": 2.2, "centre_eV": -1.8, "lower_mark_eV": -5.9, "upper_mark_eV": -0.3}, "Ir 5d": {"electrons_per_atom": 8.3, "centre_eV": -2.52, "lower_mark_eV": -4.2, "upper_mark_eV": -1.4}, "Zn 3d": {"electrons_per_atom": 10.0, "centre_eV": -7.7, "lower_mark_eV": -8.4, "upper_mark_eV": -7.1}}, "states_at_the_fermi_level_per_eV_per_atom": 0.36, "mean_states_per_eV_per_atom_in_ranges_from_the_fermi_level": {"−1.5 to 0 eV": 0.46, "−0.3 to 0 eV": 0.37, "0 to 0.3 eV": 0.5, "0 to 1.5 eV": 0.49}, "shares_at_the_fermi_level_percent": {"Sc 3d": 58, "Ir 5d": 5, "Zn 3d": 2, "the rest": 35}, "states_at_the_fermi_level_per_eV_per_atom_of_its_element": {"Sc 3d": 0.84, "Ir 5d": 0.23, "Zn 3d": 0.01}}, "ground_state": {"method": "r²SCAN", "program": "our DFT code", "energy_above_hull_meV_per_atom": 52, "magnetic_order": "none"}, "notes_on_the_results": {"notes": ["Within 1.5 eV of the Fermi level the density of states, per eV and atom and averaged over about 0.1 eV, is highest (0.70) at +1.45 eV. Within 1.5 eV of the Fermi level it is lowest (0.11) at +1.00 eV."]}, "run_times": {"this_property": ["Our DFT code, r²SCAN single point with density of states (12 atoms, 8×8×8 k-mesh, 15×15×15 k-mesh for the density of states): 1.8 min on 16 vCPUs (Intel Xeon)."]}}